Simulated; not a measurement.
{"formula": "GeRuSe", "space_group": "Pmn2_1", "property": "Bader charges", "method": {"name": "r²SCAN, with Bader's analysis of the density", "program": "our DFT code", "known_error": "In our tests on over 100 crystals, our DFT code's and VASP's mean charges of an element differed by 0.01 e in the median, and by about 0.3 e at most, in perchlorates, where our DFT code's match a calculation with all the electrons."}, "notes": ["A Bader charge is not an oxidation state: in a salt it's usually smaller, and in an alloy it also counts how the atoms share the space.", "Our own script averages the atoms' charges, and gives any maximum of the density on a bond between two like atoms of a non-metal or metalloid to those atoms."], "values": {"mean_charges_e": {"Ge": 0.35, "Ru": 0.0, "Se": -0.35}, "mean_basin_volumes_Å3": {"Ge": 16.4, "Ru": 16.2, "Se": 19.4}}, "structure": {"cell": {"a": 3.025, "b": 5.504, "c": 6.245}, "sites": [["Ge", "2a", 0, 0.0681, 0], ["Ru", "2a", 0, 0.2595, 0.348], ["Se", "2a", 0, 0.4218, 0.728]], "relaxed_in": "r²SCAN", "starting_structure": "a calculated one from the Alexandria database"}, "ground_state": {"method": "r²SCAN", "program": "our DFT code", "energy_above_hull_meV_per_atom": 34, "magnetic_order": "none"}, "notes_on_the_results": {"notes": ["The remaining notes are on the crystal's structure and ground state.", "At its size, the gap in r²SCAN is typically 20 to 40% too narrow, by our tests, and can be under half the real one."]}, "run_times": {"this_property": ["Our DFT code, r²SCAN single point with Bader charges (6 atoms, 360 k-points): 22 s on 4 vCPUs (AMD EPYC)."]}}